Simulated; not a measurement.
{"material": "Cu(001) on N-ended Ta₂N(−12−11) (ε-Fe₂N structure)", "family": "metal films on conducting carbides and nitrides", "design": {"metal": "Cu(001)", "substrate": "Ta2N(-12-11):N"}, "interface": "Cu(001) on N-ended Ta₂N(−12−11) (ε-Fe₂N structure)", "metal_structure": "fcc", "model": "A clean film on a clean face, at 0 K. It is strained to a common cell with at least six of its atoms to a layer, and never to a smaller one or a multiple of that, even where the two lattices match, so it usually meets the face at many different sites. The work of adhesion is the work to part them, or twice the metal's surface energy if that is less. The contact angle follows from it by the Young–Dupré equation.", "method": "r²SCAN+rVV10 with PAW at 450 eV, in the DFT code. The learned potential PET-MAD searched for the face's reconstruction and the film's placing, and DFT relaxed the lowest that it found, with the ceramic's lower half held and the film's outer layers rigid. There is no dipole correction. Each material's crystal and surface energy, and an insulator's band edges, were calculated once beforehand, and aren't among this design's timed runs.", "check_against_measurements": {"summary": "The work of adhesion was compared with published wetting, mostly read at second hand (Samsonov 1980, Xiao 1996, Nicholas 1998, Frage 2002, and others). Nearly all is of liquid drops, whose works were divided by 0.78, the median ratio of the liquids' measured tensions to the calculated surface energies. Only six pairs on these crystals were scored, too few for a verdict. Changes between Ag, Cu, Co and Ni on TiN were 0.89 J/m² off, against 1.68 for predicting none. The one change of substrate was 2.7 J/m² off, against a single doubtful angle for Co on ZrN, so the least change is supported only for a change of metal. On TiN and TiC, Ag, Cu, Co and Sn came out 0.5 to 1.2 J/m² too high. Pairs that reacted in the laboratory or were disputed were left out, though some are allowed here, such as Co on TiC. The angle was not scored, and the height is unchecked. Those six are all on the rock salt structure. Two that were found later, Cu on Mo₂C and Ag on Ti₂SnC, were missed by 0.1 and 0.2 J/m². The second was calculated to wet fully, so its value is just twice silver's surface energy. The other structures are unchecked, as are films of Sb, Bi and compounds.", "properties": {"work of adhesion": {"bar": "missed, with an error in a change of 1.30 J/m² where at most 0.45 was allowed, on 4 independent changes where 8 were needed", "least_change_taken_as_resolved": "1.5 J/m²"}}}, "warnings": ["This face's ending names its highest atoms, or an ionic crystal's highest cation, which needn't make up its whole outer plane."], "work_of_adhesion_J_per_m2": 2.85, "work_to_part_J_per_m2": 2.85, "work_to_part_before_sides_relax_J_per_m2": 3.36, "work_to_part_by_PET_MAD_J_per_m2": 2.48, "given_back_as_sides_relax_J_per_m2": {"film": 0.19, "ceramic": 0.31}, "contact_angle_degrees": 66, "metal_surface_energy_J_per_m2": 2.02, "ceramic_surface_energy_mean_of_both_faces_J_per_m2": 2.78, "first_layer_above_highest_ceramic_atom_angstrom": 1.38, "first_layer_to_nearest_ceramic_atom": {"Cu–Ta": {"least_angstrom": 2.58, "mean_angstrom": 2.69, "film_atoms": 16, "film_atoms_near_the_least": 15, "near_means_within_angstrom": 0.35}, "Cu–N": {"least_angstrom": 1.93, "mean_angstrom": 2.69, "film_atoms": 16, "film_atoms_near_the_least": 5, "near_means_within_angstrom": 0.35}}, "in_the_top_angstrom_of_a_cell_of_the_bare_face": "3 N and 2 Ta", "area_angstrom2": 102.1, "film_principal_strains": [0.0322, -0.0247], "angle_as_laid_between_film_shortest_in_plane_bond_and_face_shortest_repeat_degrees": 32.6, "k_mesh": [4, 2, 1], "crystals": ["Ta₂N is indexed in P-31m, with a = 5.279 Å, c = 4.921 Å, as DFT relaxed it. It started from the Materials Project's entry mp-1079438, which PET-MAD relaxed first."], "structure_relaxed_by_PET_MAD": {"cell_angstrom": [[7.217, 0.0, 0.0], [2.849, 14.149, 0.0], [0.0, 0.0, 26.001]], "elements": ["Ta", "Ta", "Ta", "Ta", "Ta", "Ta", "N", "N", "N", "N", "Ta", "Ta", "Ta", "Ta", "Ta", "Ta", "N", "N", "Ta", "Ta", "Ta", "Ta", "Ta", "Ta", "N", "N", "N", "N", "Ta", "Ta", "Ta", "Ta", "Ta", "Ta", "N", "N", "Ta", "Ta", "Ta", "Ta", "Ta", "Ta", "N", "N", "N", "N", "Ta", "Ta", "Ta", "Ta", "Ta", "Ta", "N", "N", "Ta", "Ta", "Ta", "Ta", "Ta", "Ta", "N", "N", "N", "N", "Ta", "Ta", "Ta", "Ta", "Ta", "Ta", "N", "N", "Cu", "Cu", "Cu", "Cu", "Cu", "Cu", "Cu", "Cu", "Cu", "Cu", "Cu", "Cu", "Cu", "Cu", "Cu", "Cu", "Cu", "Cu", "Cu", "Cu", "Cu", "Cu", "Cu", "Cu", "Cu", "Cu", "Cu", "Cu", "Cu", "Cu", "Cu", "Cu", "Cu", "Cu", "Cu", "Cu", "Cu", "Cu", "Cu", "Cu", "Cu", "Cu", "Cu", "Cu", "Cu", "Cu", "Cu", "Cu", "Cu", "Cu", "Cu", "Cu", "Cu", "Cu", "Cu", "Cu", "Cu", "Cu", "Cu", "Cu", "Cu", "Cu", "Cu", "Cu"], "positions_angstrom": [[1.958, 1.602, 5.676], [3.382, 8.676, 5.676], [7.266, 3.865, 5.649], [8.69, 10.94, 5.649], [5.224, 6.359, 5.649], [6.648, 13.434, 5.649], [7.007, 1.796, 5.5], [8.431, 8.871, 5.5], [3.145, 6.513, 5.501], [4.569, 13.588, 5.501], [2.906, 4.387, 5.88], [4.33, 11.462, 5.88], [4.875, 1.981, 5.88], [6.3, 9.056, 5.88], [8.278, 6.776, 5.95], [9.702, 13.851, 5.95], [6.759, 5.533, 6.813], [8.183, 12.608, 6.813], [5.252, 4.3, 7.81], [6.677, 11.374, 7.81], [7.16, 1.908, 7.843], [8.584, 8.983, 7.843], [3.284, 6.642, 7.844], [4.708, 13.716, 7.844], [3.113, 4.486, 7.971], [4.538, 11.561, 7.971], [5.013, 2.166, 7.97], [6.437, 9.24, 7.97], [4.836, 0.018, 8.198], [6.26, 7.093, 8.198], [0.973, 4.736, 8.197], [2.398, 11.811, 8.197], [2.894, 2.368, 8.208], [4.318, 9.442, 8.208], [1.424, 1.166, 9.18], [2.849, 8.241, 9.18], [8.573, 7.015, 10.181], [10.018, 14.104, 10.175], [3.317, 4.658, 10.189], [4.746, 11.75, 10.167], [5.234, 2.346, 10.178], [6.656, 9.402, 10.171], [5.046, 0.2, 10.385], [6.434, 7.264, 10.36], [1.176, 4.888, 10.393], [2.609, 11.965, 10.364], [0.974, 2.76, 10.501], [2.349, 9.841, 10.487], [2.916, 0.378, 10.494], [4.301, 7.461, 10.486], [6.254, 5.117, 10.633], [7.681, 12.2, 10.591], [4.774, 3.906, 11.642], [6.182, 10.955, 11.558], [3.296, 2.659, 12.583], [4.659, 9.763, 12.473], [5.239, 0.378, 12.565], [6.508, 7.421, 12.516], [1.329, 4.973, 12.59], [2.802, 12.087, 12.527], [1.193, 2.814, 12.665], [2.574, 9.956, 12.638], [3.121, 0.557, 12.675], [4.38, 7.662, 12.614], [4.172, 5.596, 12.825], [5.822, 12.608, 12.86], [6.343, 3.042, 12.828], [7.71, 10.206, 12.876], [1.028, 0.696, 12.853], [2.261, 7.871, 12.906], [7.987, 6.644, 13.621], [9.577, 13.688, 13.643], [13.662, 11.13, 15.022], [10.341, 10.846, 15.007], [8.284, 12.652, 14.784], [11.696, 12.865, 15.087], [9.792, 14.836, 15.185], [7.902, 16.483, 14.988], [13.455, 14.648, 14.974], [11.607, 16.55, 15.075], [9.748, 18.248, 15.17], [13.421, 18.245, 14.954], [11.653, 19.955, 15.192], [9.732, 21.689, 15.183], [15.195, 19.96, 15.212], [13.354, 21.735, 15.305], [8.486, 9.322, 15.272], [12.272, 9.221, 15.091], [6.682, 9.375, 16.952], [10.325, 9.349, 16.967], [8.362, 11.163, 16.859], [11.97, 11.132, 16.906], [10.018, 12.894, 16.909], [8.085, 14.673, 16.886], [13.67, 12.905, 16.807], [11.741, 14.671, 16.85], [9.852, 16.456, 16.929], [13.447, 16.424, 16.858], [11.627, 18.196, 16.924], [9.75, 19.944, 16.986], [15.19, 18.159, 16.928], [13.367, 19.916, 16.954], [11.462, 21.714, 17.0], [15.116, 21.714, 16.97], [13.794, 11.119, 18.721], [10.186, 11.119, 18.721], [8.287, 12.888, 18.721], [11.895, 12.888, 18.721], [9.996, 14.656, 18.721], [8.097, 16.425, 18.721], [13.604, 14.656, 18.721], [11.705, 16.425, 18.721], [9.806, 18.194, 18.721], [13.414, 18.194, 18.721], [11.515, 19.962, 18.721], [9.616, 21.731, 18.721], [15.124, 19.962, 18.721], [13.225, 21.731, 18.721], [8.477, 9.35, 18.721], [12.085, 9.35, 18.721], [6.672, 9.35, 20.501], [10.281, 9.35, 20.501], [8.382, 11.119, 20.501], [11.99, 11.119, 20.501], [10.091, 12.888, 20.501], [8.192, 14.656, 20.501], [13.699, 12.888, 20.501], [11.8, 14.656, 20.501], [9.901, 16.425, 20.501], [13.51, 16.425, 20.501], [11.61, 18.194, 20.501], [9.711, 19.962, 20.501], [15.219, 18.194, 20.501], [13.32, 19.962, 20.501], [11.42, 21.731, 20.501], [15.029, 21.731, 20.501]]}, "structure_relaxed_by_DFT": {"cell_angstrom": [[7.217, 0.0, 0.0], [2.849, 14.149, 0.0], [0.0, 0.0, 26.001]], "elements": ["Ta", "Ta", "Ta", "Ta", "Ta", "Ta", "N", "N", "N", "N", "Ta", "Ta", "Ta", "Ta", "Ta", "Ta", "N", "N", "Ta", "Ta", "Ta", "Ta", "Ta", "Ta", "N", "N", "N", "N", "Ta", "Ta", "Ta", "Ta", "Ta", "Ta", "N", "N", "Ta", "Ta", "Ta", "Ta", "Ta", "Ta", "N", "N", "N", "N", "Ta", "Ta", "Ta", "Ta", "Ta", "Ta", "N", "N", "Ta", "Ta", "Ta", "Ta", "Ta", "Ta", "N", "N", "N", "N", "Ta", "Ta", "Ta", "Ta", "Ta", "Ta", "N", "N", "Cu", "Cu", "Cu", "Cu", "Cu", "Cu", "Cu", "Cu", "Cu", "Cu", "Cu", "Cu", "Cu", "Cu", "Cu", "Cu", "Cu", "Cu", "Cu", "Cu", "Cu", "Cu", "Cu", "Cu", "Cu", "Cu", "Cu", "Cu", "Cu", "Cu", "Cu", "Cu", "Cu", "Cu", "Cu", "Cu", "Cu", "Cu", "Cu", "Cu", "Cu", "Cu", "Cu", "Cu", "Cu", "Cu", "Cu", "Cu", "Cu", "Cu", "Cu", "Cu", "Cu", "Cu", "Cu", "Cu", "Cu", "Cu", "Cu", "Cu", "Cu", "Cu", "Cu", "Cu"], "positions_angstrom": [[1.958, 1.602, 5.676], [3.382, 8.676, 5.676], [7.266, 3.865, 5.649], [8.69, 10.94, 5.649], [5.224, 6.359, 5.649], [6.648, 13.434, 5.649], [7.007, 1.796, 5.5], [8.431, 8.871, 5.5], [3.145, 6.513, 5.501], [4.569, 13.588, 5.501], [2.906, 4.387, 5.88], [4.33, 11.462, 5.88], [4.875, 1.981, 5.88], [6.3, 9.056, 5.88], [8.278, 6.776, 5.95], [9.702, 13.851, 5.95], [6.759, 5.533, 6.813], [8.183, 12.608, 6.813], [5.252, 4.3, 7.81], [6.677, 11.374, 7.81], [7.16, 1.908, 7.843], [8.584, 8.983, 7.843], [3.284, 6.642, 7.844], [4.708, 13.716, 7.844], [3.113, 4.486, 7.971], [4.538, 11.561, 7.971], [5.013, 2.166, 7.97], [6.437, 9.24, 7.97], [4.836, 0.018, 8.198], [6.26, 7.093, 8.198], [0.973, 4.736, 8.197], [2.398, 11.811, 8.197], [2.894, 2.368, 8.208], [4.318, 9.442, 8.208], [1.424, 1.166, 9.18], [2.849, 8.241, 9.18], [8.587, 7.026, 10.197], [10.023, 14.114, 10.176], [3.31, 4.666, 10.164], [4.748, 11.75, 10.144], [5.23, 2.337, 10.151], [6.661, 9.399, 10.149], [5.059, 0.182, 10.378], [6.456, 7.248, 10.348], [1.164, 4.908, 10.378], [2.602, 11.988, 10.356], [0.997, 2.764, 10.492], [2.377, 9.848, 10.488], [2.922, 0.399, 10.495], [4.315, 7.484, 10.48], [6.241, 5.114, 10.564], [7.684, 12.193, 10.537], [4.766, 3.901, 11.595], [6.181, 10.954, 11.526], [3.285, 2.654, 12.525], [4.65, 9.752, 12.443], [5.247, 0.377, 12.526], [6.53, 7.399, 12.499], [1.329, 4.996, 12.556], [2.799, 12.107, 12.498], [1.198, 2.843, 12.645], [2.577, 9.974, 12.63], [3.132, 0.558, 12.671], [4.407, 7.659, 12.603], [4.133, 5.596, 12.762], [5.793, 12.595, 12.808], [6.343, 3.002, 12.747], [7.698, 10.188, 12.826], [1.022, 0.689, 12.837], [2.254, 7.868, 12.851], [7.965, 6.64, 13.634], [9.551, 13.673, 13.638], [13.633, 11.111, 14.943], [10.366, 10.818, 14.923], [8.225, 12.628, 14.713], [11.672, 12.871, 15.017], [9.805, 14.841, 15.157], [7.895, 16.472, 14.878], [13.433, 14.64, 14.863], [11.633, 16.519, 14.992], [9.756, 18.24, 15.071], [13.413, 18.251, 14.859], [11.668, 19.941, 15.15], [9.731, 21.685, 15.154], [15.195, 19.959, 15.128], [13.341, 21.724, 15.237], [8.493, 9.31, 15.199], [12.278, 9.182, 15.031], [6.678, 9.367, 16.875], [10.323, 9.34, 16.882], [8.36, 11.143, 16.774], [11.968, 11.123, 16.825], [10.01, 12.878, 16.817], [8.075, 14.664, 16.794], [13.66, 12.897, 16.717], [11.752, 14.656, 16.785], [9.849, 16.465, 16.847], [13.457, 16.414, 16.769], [11.627, 18.18, 16.83], [9.74, 19.922, 16.897], [15.184, 18.149, 16.831], [13.369, 19.908, 16.875], [11.453, 21.706, 16.926], [15.106, 21.7, 16.892], [13.788, 11.108, 18.618], [10.18, 11.108, 18.618], [8.281, 12.877, 18.618], [11.889, 12.877, 18.618], [9.99, 14.646, 18.618], [8.091, 16.414, 18.618], [13.598, 14.646, 18.618], [11.699, 16.414, 18.618], [9.8, 18.183, 18.618], [13.408, 18.183, 18.618], [11.509, 19.952, 18.618], [9.61, 21.72, 18.618], [15.118, 19.952, 18.618], [13.219, 21.72, 18.618], [8.471, 9.34, 18.618], [12.079, 9.34, 18.618], [6.666, 9.34, 20.399], [10.275, 9.34, 20.399], [8.376, 11.108, 20.399], [11.984, 11.108, 20.399], [10.085, 12.877, 20.399], [8.186, 14.646, 20.399], [13.693, 12.877, 20.399], [11.794, 14.646, 20.399], [9.895, 16.414, 20.399], [13.504, 16.414, 20.399], [11.604, 18.183, 20.399], [9.705, 19.952, 20.399], [15.213, 18.183, 20.399], [13.314, 19.952, 20.399], [11.414, 21.72, 20.399], [15.023, 21.72, 20.399]]}, "run_times": ["search of a film's placings with PET-MAD (136 atoms): 78 s on 16 vCPUs (Intel Xeon).", "r²SCAN+rVV10 relaxation of a slab, 5 runs (64 to 136 atoms): 36 to 548 s each on 16 vCPUs (AMD EPYC, Intel Xeon)."]}